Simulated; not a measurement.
{"reaction": "[Ge(OH)₆]²⁻ + C₃H₆O₃ ⇌ [Ge(C₃H₄O₃)(OH)₄]²⁻ + 2 H₂O", "what": "Exchange of hydroxide, oxide or water for C₃H₆O₃, to give Ge(IV) with 1 × L-lactate, at a net charge of −2", "ligand": {"name": "L-lactate", "as_a_neutral_molecule": "C₃H₆O₃", "SMILES_without_its_movable_protons,_and_with_its_donors_numbered": "[O-:1][C@@H](C)C([O-:2])=[O:3]"}, "about": "An equilibrium in water at 25 °C and infinite dilution, of the sort that decides what wet etches, cleans and polishes dissolve and keep in solution. A complex here has one central atom, and is given in its lowest form found, with whatever number of bound waters that has. Ions and ligands are crossed to fill series, so many of these species would really precipitate, polymerise or react further, or form too slowly to be seen, and none of that is considered.", "series": ["Exchange of hydroxide, oxide or water for C₃H₆O₃, to give M(IV) with 1 × L-lactate, at a net charge of −2", "Exchange of hydroxide, oxide or water for L, with a charge of 0, to give Ge(IV) with 1 × L, at a net charge of −2", "Exchange of hydroxide, oxide or water for C₃H₆O₃, to give Ge(IV) with n × L-lactate, at a net charge of −2", "Exchange of hydroxide, oxide or water for C₃H₆O₃, to give Ge(IV) with 1 × L-lactate, at a net charge of q"], "method": {"solvent": "There are two models of the water, both inside a continuum. The fuller one gives each solute 12 explicit outer waters, beyond any that are bound to its centre. The other has no outer waters. The continuum has no hydrogen bonds, and hydrates small or highly charged ions too weakly, so without outer waters a reaction that neutralises charge is often too favourable by many powers of ten.", "structures": "The learned potential OrbMol-v2, with a cheap continuum and corrections from DFT, searched the number of bound waters, the donors, the protons' places, the shape and the conformation. The lowest forms were then relaxed in B3LYP-D4 by PySCF, in C-PCM water with SMD's radii, with def2-SVP on H to F, def2-TZVP on heavier atoms (less the main groups' f functions), and diffuse functions on N, chalcogens and halogens. They were ranked by their free energy in ωB97M-V, the main method, less 8 kJ/mol for each bound water, which is our estimate of its gain from outer waters. The lowest was given outer waters, as were any close second and any likely form with one or two more bound waters, which may last only among outer ones. The lowest of those was then taken, by that method and the potential's vibrations, or by DFT's own where those were in doubt. It's used in every method. The model with no outer waters uses the form from which that cluster was begun, which needn't be its own lowest. Except under its clusters, a species is described below as it is with no outer waters.", "outer_waters": "The learned potential searched about 250 arrangements of the outer waters on that form, and B3LYP-D4 relaxed the whole of the likeliest cluster in which the solute keeps its protons and ligands. Its vibrations are from one-sided differences of DFT's forces, less the potential's estimate of their anharmonic error. A solute X has the chemical potential of X(H₂O)₁₂, less that of (H₂O)₁₂ at a twelfth of the liquid's concentration. One minimum so stands for the liquid's many arrangements. Bound waters may come off as it relaxes, which leaves more than 12 outer ones, and those further ones are subtracted at water's own chemical potential. The solute's conformation isn't searched again among the waters, so it may keep an inner hydrogen bond that they would really open. A free ligand, or an ion with only water's ligands, usually has the mean of two or three independent searches. Any CCSD(T) value with outer waters is ωB97M-V's, plus what CCSD(T) changes in the reaction without them, in which each proton is for this counted as H₃O⁺ less H₂O. There is none if a species has another form among the waters.", "free_energies": "All methods share the terms for nuclear motion: a rigid rotor with B3LYP-D4's unscaled harmonic vibrations, from differences of its forces, with Grimme's free-rotor entropy for modes under about 100 cm⁻¹. Small imaginary wavenumbers, which waters' nearly free turns often give, count as real. The terms include the spin's multiplicity and the symmetry number, which for a complex and its clusters is that of its donors on the nearest ideal polyhedron, halved if it's chiral and its ligand isn't. A linear complex has the whole molecule's, if that is larger. Other forms, conformers and orbital degeneracy aren't counted. Solutes are at 1 mol/L, and water is the pure liquid.", "energies": "Final energies are single points by PySCF, in the def2-TZVPD basis with density fitting, in SMD's continuum of water at 25 °C, with SMD18's radii for Br and I and at least 2 Å for each metal. Elements past Kr have def2's scalar-relativistic core potentials, and there is no other relativity, no spin–orbit coupling and no counterpoise correction. The second continuum is C-PCM, with 1.2 times the van der Waals radii (1.32 Å for H, and at least 2.4 Å for metals) and no surface tensions. The values in a vacuum are on the same structures. There most ions with two or more negative charges don't bind their last electrons, which only the basis holds in. CCSD(T) is a composite estimate of its basis limit in a vacuum, with ωB97M-V's solvation energy added: Hartree–Fock in quadruple zeta, MP2's correlation extrapolated from triple and quadruple zeta (both by PySCF), and Psi4's DLPNO-CCSD(T) less its local MP2 in triple zeta, with its normal cut-offs, but for a tight one on pairs and looser ones on triples. The bases are jun-cc-pV(n+d)Z for H, B to F and Al to Cl, cc-pwCVnZ for the d block, and aug-cc-pwCVnZ less its highest diffuse shell for the heavier p block, with core potentials from Cu on. The d block's outer cores and the heavier p block's d shells are correlated, and other cores are frozen. On 14 small reactions of ours, the local approximation was 0.014 eV (0.6% of their mean size) from canonical CCSD(T) on average, and at most 0.04 eV (3%), and bound every complex a little too weakly.", "water": "With outer waters, a water molecule's chemical potential is the step from (H₂O)₁₂ to (H₂O)₁₃, by the means of about 16 searches of each. Without them, it's that of one molecule in the continuum, at 55.34 mol/L.", "properties": "Charges, spins and Wiberg's bond orders are of ωB97M-V's orbitals in SMD, in intrinsic atomic orbitals that are built on the free atoms' Hartree–Fock orbitals. The frontier levels are that calculation's too, where the lowest empty one is often a diffuse state, and the dipole is about the centre of mass.", "tests": "Of 464 species that were searched again with twice the starts, 13 came out over 14 kJ/mol lower with outer waters, which is 2.5 powers of ten in a constant, and 13 as much higher. The largest fall was 25 kJ/mol. Of 925 searches of outer waters on ions that had several, 1 ended over 25 kJ/mol above their middle one, or the lower of two. Such a stray is left out, but wouldn't be noticed in a complex with a ligand, which nearly always has only one. In 189 reactions with no outer waters, ωB97M-V/def2-QZVPPD was 2.9 kJ/mol from the main method on average (4.2% of their free energies' mean size). In 189 reactions with no outer waters, ωB97M-V by Psi4 was 0.9 kJ/mol from the main method on average (1.3% of their free energies' mean size).", "runs": "The runs below include those on rival forms, whose warnings needn't apply to the forms that are used."}, "results": [{"model": "with 12 outer waters", "equation": "[Ge(OH)₆]²⁻ + C₃H₆O₃ ⇌ [Ge(C₃H₄O₃)(OH)₄]²⁻ + 2 H₂O", "known_error": "We found too few measured constants of this sort to check it. As a rough guide, this is the check of our binding constants. Against 553 binding constants that were measured, or follow from measured constants, ωB97M-V's values with 12 outer waters were 2.5 powers of ten off on average (50% of their mean size), with a mean error of +1.8.", "scatter": "Independent searches of one solute's outer waters scatter by about 6 kJ/mol, which here is a standard deviation of about 1.3 in the value.", "log₁₀ K of exchange": {"ωB97M-V": 12.0, "PBE0-D3(BJ)": 12.7, "r²SCAN-D4": 10.2, "CCSD(T)": 12.8}, "agreement": "The 4 methods agree in sign, and span 2.6, or 22% of ωB97M-V's value. They share the structures and the model of the water, whose errors aren't in that spread."}, {"model": "with no outer waters", "equation": "[Ge(OH)₆]²⁻ + C₃H₆O₃ ⇌ [Ge(C₃H₄O₃)(OH)₄]²⁻ + 2 H₂O", "known_error": "We found too few measured constants of this sort to check it. As a rough guide, this is the check of our binding constants. Against 553 binding constants that were measured, or follow from measured constants, ωB97M-V's values with no outer waters were 9.3 powers of ten off on average (185% of their mean size), with a mean error of +9.3.", "log₁₀ K of exchange": {"ωB97M-V": 14.7, "PBE0-D3(BJ)": 14.8, "r²SCAN-D4": 14.3, "LC-ωPBE-D3(BJ)": 15.4, "CCSD(T)": 15.5}, "agreement": "The 5 methods agree in sign, and span 1.2, or 8% of ωB97M-V's value. They share the structures and the model of the water, whose errors aren't in that spread.", "in_another_continuum": {"ωB97M-V in C-PCM": 16.7}}], "free_energy's_parts_kJ_per_mol": {"ωB97M-V energy in a vacuum": -147.2, "ωB97M-V SMD solvation": 83.7, "B3LYP-D4 nuclear motion, with spin and symmetry": -20.5, "total with no outer waters": -84.1, "ωB97M-V change to the model with outer waters": 15.7, "total with 12 outer waters": -68.3}, "species": [{"species": "[Ge(OH)₆]²⁻", "spin": "singlet", "coordination_number": 6, "shape": "octahedral", "bonds_to_the_centre": [{"donor": "OH", "B3LYP-D4_lengths_Å": [1.923, 1.923, 1.924, 1.924, 1.924, 1.924], "ωB97M-V_bond_orders": [0.54, 0.54, 0.54, 0.54, 0.54, 0.54]}], "ωB97M-V_charges_e": {"Ge": 1.64, "OH, on average": -0.61}, "most_positive_proton": {"on": "O", "ωB97M-V_charge_e": 0.369, "B3LYP-D4_bond_length_Å": 0.968}, "ωB97M-V_levels_eV": {"highest filled": -9.726, "lowest empty": 0.835}, "ωB97M-V_dipole_D": 0.03, "ωB97M-V_SMD_solvation_energy_kJ_per_mol": -951.3, "CCSD_T1_diagnostic": 0.0153, "B3LYP-D4_zero_point_energy_kJ_per_mol": 206.8, "B3LYP-D4_symmetric_stretch_of_the_bonds_to_the_centre_cm⁻¹": 544, "symmetry_number": 24, "searched": {"relaxations by the learned potential": 264, "constitutions ranked by DFT": 7, "forms that DFT began to relax": 6}, "its_clusters_with_outer_waters": [{"hydrogen_bonds_given_to_the_outer_waters": 4, "hydrogen_bonds_taken_from_them": 10, "ωB97M-V_charge_on_them_e": -0.78, "B3LYP-D4_bonds_to_the_centre_Å": {"OH": [1.905, 1.908, 1.915, 1.922, 1.926, 1.935]}, "ωB97M-V_chemical_potential_less_that_with_no_outer_waters_kJ_per_mol": -42.0}, {"hydrogen_bonds_given_to_the_outer_waters": 4, "hydrogen_bonds_taken_from_them": 10, "ωB97M-V_charge_on_them_e": -0.8, "B3LYP-D4_bonds_to_the_centre_Å": {"OH": [1.906, 1.907, 1.912, 1.922, 1.925, 1.933]}, "ωB97M-V_chemical_potential_less_that_with_no_outer_waters_kJ_per_mol": -44.6}, {"hydrogen_bonds_given_to_the_outer_waters": 2, "hydrogen_bonds_taken_from_them": 10, "ωB97M-V_charge_on_them_e": -0.8, "B3LYP-D4_bonds_to_the_centre_Å": {"OH": [1.903, 1.911, 1.911, 1.919, 1.929, 1.93]}, "ωB97M-V_chemical_potential_less_that_with_no_outer_waters_kJ_per_mol": -47.6}]}, {"species": "C₃H₆O₃", "spin": "singlet", "the_ligands'_movable_protons_are_on": {"alcohol O": 1, "carboxyl O": 1}, "most_positive_proton": {"on": "O", "ωB97M-V_charge_e": 0.423, "B3LYP-D4_bond_length_Å": 0.983}, "ωB97M-V_most_negative_donor's_charge_e": -0.63, "ωB97M-V_levels_eV": {"highest filled": -10.341, "lowest empty": 0.957}, "ωB97M-V_dipole_D": 5.71, "ωB97M-V_SMD_solvation_energy_kJ_per_mol": -52.0, "CCSD_T1_diagnostic": 0.0137, "B3LYP-D4_zero_point_energy_kJ_per_mol": 247.4, "symmetry_number": 1, "searched": {"relaxations by the learned potential": 132, "constitutions ranked by DFT": 1, "forms that DFT began to relax": 4}, "its_clusters_with_outer_waters": [{"hydrogen_bonds_given_to_the_outer_waters": 2, "hydrogen_bonds_taken_from_them": 3, "ωB97M-V_charge_on_them_e": 0.04, "ωB97M-V_chemical_potential_less_that_with_no_outer_waters_kJ_per_mol": 10.1}, {"hydrogen_bonds_given_to_the_outer_waters": 2, "hydrogen_bonds_taken_from_them": 3, "ωB97M-V_charge_on_them_e": 0.05, "ωB97M-V_chemical_potential_less_that_with_no_outer_waters_kJ_per_mol": 19.7}, {"hydrogen_bonds_given_to_the_outer_waters": 2, "hydrogen_bonds_taken_from_them": 3, "ωB97M-V_charge_on_them_e": 0.04, "ωB97M-V_chemical_potential_less_that_with_no_outer_waters_kJ_per_mol": 4.3}]}, {"species": "[Ge(C₃H₄O₃)(OH)₄]²⁻", "spin": "singlet", "coordination_number": 6, "shape": "octahedral", "opposite_each_other": ["OH and OH", "OH and alcohol O of C₃H₄O₃", "OH and carboxyl O of C₃H₄O₃"], "bonds_to_the_centre": [{"donor": "alcohol O of C₃H₄O₃", "B3LYP-D4_lengths_Å": [1.9], "ωB97M-V_bond_orders": [0.54]}, {"donor": "carboxyl O of C₃H₄O₃", "B3LYP-D4_lengths_Å": [2.047], "ωB97M-V_bond_orders": [0.37]}, {"donor": "OH", "B3LYP-D4_lengths_Å": [1.882, 1.883, 1.902, 1.919], "ωB97M-V_bond_orders": [0.58, 0.59, 0.57, 0.55]}], "ωB97M-V_charges_e": {"Ge": 1.64, "C₃H₄O₃": -1.31, "OH, on average": -0.58}, "most_positive_proton": {"on": "O", "ωB97M-V_charge_e": 0.38, "B3LYP-D4_bond_length_Å": 0.968}, "ωB97M-V_levels_eV": {"highest filled": -9.365, "lowest empty": 0.907}, "ωB97M-V_dipole_D": 5.07, "ωB97M-V_SMD_solvation_energy_kJ_per_mol": -858.0, "CCSD_T1_diagnostic": 0.0151, "B3LYP-D4_zero_point_energy_kJ_per_mol": 329.1, "symmetry_number": 1, "searched": {"relaxations by the learned potential": 176, "constitutions ranked by DFT": 21, "forms that DFT began to relax": 9}, "B3LYP-D4_harmonic_wavenumbers_cm⁻¹": "28 66 129 156 188 206 209 214 230 241 260 272 280 284 290 298 323 338 432 437 513 516 556 566 580 662 776 847 854 862 872 886 943 1058 1113 1150 1306 1332 1366 1400 1438 1446 1637 2960 3030 3116 3128 3807 3808 3809 3810", "B3LYP-D4_atoms_Å": "Ge 0.000 0.000 0.000; O -1.670 0.073 0.904; C -2.614 0.987 0.413; C -3.170 1.866 1.536; C -2.016 1.846 -0.715; O -0.803 1.571 -1.037; O -2.692 2.732 -1.266; H -3.461 0.447 -0.060; H -3.608 1.228 2.318; H -2.367 2.470 1.988; H -3.954 2.541 1.162; O -0.726 -1.047 -1.434; O 0.532 -1.530 0.958; O 1.619 0.184 -0.944; O 0.688 1.242 1.265; H -0.606 -1.975 -1.188; H -0.125 -1.710 1.646; H 1.543 -0.342 -1.753; H 1.624 1.386 1.070", "its_clusters_with_outer_waters": [{"hydrogen_bonds_given_to_the_outer_waters": 1, "hydrogen_bonds_taken_from_them": 9, "ωB97M-V_charge_on_them_e": -0.71, "B3LYP-D4_bonds_to_the_centre_Å": {"alcohol O of C₃H₄O₃": [1.898], "carboxyl O of C₃H₄O₃": [2.027], "OH": [1.877, 1.888, 1.892, 1.911]}, "ωB97M-V_chemical_potential_less_that_with_no_outer_waters_kJ_per_mol": -35.7}], "the_first_cluster's_B3LYP-D4_atoms_Å": "Ge 0.000 0.000 0.000; O -1.652 -0.164 0.921; C -2.751 0.533 0.382; C -3.574 1.208 1.477; C -2.264 1.535 -0.671; O -1.016 1.469 -0.957; O -3.053 2.330 -1.212; H -3.407 -0.168 -0.175; H -3.947 0.451 2.182; H -2.959 1.934 2.030; H -4.439 1.731 1.045; O -0.578 -1.234 -1.341; O 0.767 -1.422 0.977; O 1.459 0.396 -1.113; O 0.610 1.274 1.259; H -1.330 -1.742 -1.004; H 0.903 -1.148 1.896; H 1.312 0.005 -1.987; H 1.572 1.449 1.183; O 2.924 -2.759 0.164; H 3.103 -3.486 0.777; H 2.120 -2.288 0.525; O -1.643 -3.549 3.662; H -1.608 -2.554 3.662; H -0.976 -3.825 4.308; O 3.924 -0.221 -0.384; H 3.830 -1.156 -0.102; H 3.001 0.007 -0.704; O -1.157 -0.221 -3.780; H -0.953 -0.591 -2.881; H -0.960 -0.945 -4.392; O -0.620 3.654 1.547; H -0.181 2.769 1.431; H -0.538 3.844 2.492; O -1.972 3.943 -3.157; H -2.361 3.365 -2.454; H -2.702 4.513 -3.438; O 0.631 0.693 3.887; H 0.623 0.906 2.912; H 1.460 0.212 4.030; O -1.647 -0.853 3.518; H -0.831 -0.386 3.807; H -1.699 -0.623 2.552; O 5.806 0.106 -2.349; H 6.499 0.651 -1.947; H 5.132 -0.009 -1.634; O 3.418 1.749 1.456; H 3.726 0.997 0.895; H 3.599 1.474 2.368; O -0.632 -3.797 1.038; H -0.149 -2.939 0.978; H -1.001 -3.789 1.948; O 1.361 -2.966 -2.226; H 0.651 -2.356 -1.907; H 1.975 -3.020 -1.467"}], "run_times": ["a search by a learned potential (OrbMol-v2, with a cheap continuum), with single points by B3LYP-D4 in C-PCM water in PySCF, 3 runs (3 to 13 atoms): 18 to 113 s each on 8 vCPUs (AMD EPYC).", "relaxation of the likeliest forms by B3LYP-D4 in C-PCM water, in PySCF, 2 runs (13 to 22 atoms): 127 to 548 s each on 8 vCPUs (Intel Xeon).", "a search by a learned potential (OrbMol-v2, with a cheap continuum), with single points and forces by B3LYP-D4 in C-PCM water in PySCF, 2 runs (13 to 22 atoms): 103 to 599 s each on 8 vCPUs (AMD EPYC, Intel Xeon).", "relaxation of the likeliest forms by B3LYP-D4 in C-PCM water, in PySCF, 2 runs (3 to 12 atoms): 17 to 184 s each on 4 vCPUs (AMD EPYC).", "vibrations by B3LYP-D4 in C-PCM water, in PySCF, 2 runs (3 to 12 atoms): 5 to 168 s each on 4 vCPUs (AMD EPYC).", "def2-TZVPD single points in PySCF, in four functionals in SMD water, and in ωB97M-V also in C-PCM and a vacuum, 13 runs (3 to 22 atoms): 11 to 975 s each on 4 vCPUs (AMD EPYC, Intel Xeon).", "vibrations by B3LYP-D4 in C-PCM water, in PySCF, 2 runs (13 to 19 atoms): 119 to 370 s each on 16 vCPUs (Intel Xeon).", "a search of outer waters by a learned potential (OrbMol-v2, with a cheap continuum), 7 runs (48 to 55 atoms): 484 to 1,116 s each on 32 vCPUs (AMD EPYC, Intel Xeon).", "relaxation with outer waters by B3LYP-D4 in C-PCM water, in PySCF, 7 runs (48 to 55 atoms): 517 to 1,808 s each on 16 vCPUs (AMD EPYC, Intel Xeon).", "vibrations with outer waters by B3LYP-D4 in C-PCM water, in PySCF, 11 runs (48 to 55 atoms): 1,299 to 2,902 s each on 32 vCPUs (AMD EPYC, Intel Xeon).", "def2-TZVPD single points in PySCF, in three functionals in SMD water, 6 runs (48 to 49 atoms): 724 to 946 s each on 16 vCPUs (AMD EPYC).", "def2-TZVPD single points in PySCF, in three functionals in SMD water (55 atoms): 845 s on 32 vCPUs (AMD EPYC)."]}